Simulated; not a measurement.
{"formula": "Ag7PbP3S12", "space_group": "P2_1/c", "property": "the gap and the moments in a hybrid functional", "method": {"name": "a hybrid functional, starting from the crystal as relaxed in r²SCAN", "program": "dft", "settings": {"hybrid": "B3LYP"}, "run_in": "B3LYP", "as_run": ["The DFT code calculated the crystal as relaxed in r²SCAN, with no atom moved, in B3LYP, which has 20% exact exchange at every range, with parameters fitted to molecules."], "in_general": "Bands and any moments are made self-consistent in the hybrid from the ground state's magnetic order, with atoms held and without spin–orbit coupling. The less a crystal screens, the more exact exchange it needs. In our tests against 125 nonmagnetic solids' measured gaps, HSE06 was mostly nearer where PBE0 gave under 5 eV, which averaged 0.5 too wide. PBE0 was nearer above. Beyond 6.5 eV both fell short. The DFT code gives the levels and the moments, and our own scripts find the band edges among them.", "caveats": ["Spin–orbit coupling, which is left out, may narrow this gap. In our tests on 186 insulators with lead, pooled over methods from PBE and r²SCAN to hybrids and G₀W₀, it took 0.3 eV off the gap in the median, and up to 1.4."]}, "notes": ["The DFT code calculated the crystal as relaxed in r²SCAN, with no atom moved, in B3LYP, which has 20% exact exchange at every range, with parameters fitted to molecules."], "values": {"band_gap_by_B3LYP_in_eV": 3.04}, "structure": {"cell": {"a": 10.866, "b": 9.927, "c": 21.347, "beta": 118.97}, "sites": [["Ag", "4e", 0.0213, 0.1072, 0.4258], ["Ag", "4e", 0.0361, 0.6094, 0.5681], ["Ag", "4e", 0.3239, 0.1137, 0.2434], ["Ag", "4e", 0.3332, 0.7075, 0.0838], ["Ag", "4e", 0.356, 0.6378, 0.916], ["Ag", "4e", 0.3821, 0.5143, 0.5302], ["Ag", "4e", 0.3841, 0.1026, 0.7549], ["Pb", "4e", 0.0722, 0.5371, 0.2865], ["P", "4e", 0.0282, 0.7447, 0.4172], ["P", "4e", 0.3135, 0.7476, 0.7311], ["P", "4e", 0.3342, 0.2489, 0.4052], ["S", "4e", 0.0852, 0.2468, 0.6923], ["S", "4e", 0.1083, 0.2467, 0.0433], ["S", "4e", 0.1207, 0.2358, 0.3521], ["S", "4e", 0.1408, 0.5637, 0.4355], ["S", "4e", 0.1756, 0.6041, 0.9597], ["S", "4e", 0.1995, 0.7117, 0.7831], ["S", "4e", 0.241, 0.5824, 0.1673], ["S", "4e", 0.2848, 0.5898, 0.6609], ["S", "4e", 0.3802, 0.0683, 0.871], ["S", "4e", 0.4095, 0.2449, 0.0131], ["S", "4e", 0.4271, 0.0943, 0.3783], ["S", "4e", 0.48, 0.2404, 0.1949]], "relaxed_in": "r²SCAN", "starting_structure": "a measured one from the Crystallography Open Database"}, "notes_on_the_results": {"notes": ["Band gap (B3LYP): 3.04 eV, direct, at the zone-boundary point k = (0.5, 0, 0). The valence bands are as high at Γ, to within 0.01 eV. Spin–orbit coupling, which is left out, may narrow this gap. In our tests on 186 insulators with lead, pooled over methods from PBE and r²SCAN to hybrids and G₀W₀, it took 0.3 eV off the gap in the median, and up to 1.4. r²SCAN's own gap is 2.03 eV, and direct. Here k is in the reciprocal axes of the conventional cell."]}, "run_times": {"this_calculation": ["B3LYP single point with band energies (92 atoms, 4 k-points, bands at 2 k-points): 4.1 min on 32 vCPUs (AMD EPYC)."]}}